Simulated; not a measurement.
{"material": "AuGa₂ on Cd₂SeTe(110)", "family": "semiconductors under one contact", "design": {"semiconductor": "Cd2SeTe", "face": "(110)", "contact": "AuGa2"}, "name": "AuGa₂ on Cd₂SeTe(110)", "semiconductor": "Cd2SeTe", "semiconductor_face": "(110)", "contact": "AuGa2", "contact_structure": "fluorite type", "contact_space_group": "Fm-3m", "spin": "none, so any magnetic order is left out", "terminating_element": null, "segregated_element": null, "method": "Periodic cells of alternating semiconductor and contact, each with two interfaces and its own orientation of the contact, which takes the strain. The learned potential PET-MAD chose each cell's endings and arrangement. Our DFT code then relaxed all but the semiconductor's middle in r²SCAN (PAW, 480 eV). A barrier joins r²SCAN's Fermi level to the bulk's HSE06 band edges through the electrostatic potential in that middle, with spin–orbit coupling in the valence edge. It and the interface energy are means of the cell's two interfaces. The interface energy is against the bulk semiconductor and the strained contact, whose strain energy is the learned potential's, at the chemical potentials given, which are in the middle of any range that is left free, and against the pure element for any added atoms. That with no reservoir has each cell at the potentials that favour it least, of those that the two crystals allow with the difference between the two mixed elements held as given. A relaxation has settled once its forces are under 0.12 eV/Å and the next step promises under 0.03 eV, or once they are under 0.35 eV/Å and two steps have gained under 0.03 eV.", "check_against_measurements": {"summary": "The calculated electron barriers were compared with 84 published values, for cleanly laid metals and a few silicides on 16 semiconductors, and their difference between two semiconductors under one contact was 0.42 eV off (root mean square), or 0.38 eV without two partly finished cases. Diamond, SiC, GaN and ZnO were then set aside, as their barriers had been 0.6 to 1.2 eV off in separate checks of changing the contact, and on the other eleven it was 0.30 eV off, against 0.58 eV for predicting none, with barriers that were 0.16 eV too low on average, and nearly 0.4 eV on ZnS, ZnTe and CdTe. The difference between two contacts on one III–V crystal was worse than predicting none, and so was that between two nitrides or other such compounds on Si or Ge. On Ge, counting a later comparison, six of the seven contacts that were calculated under 0.35 eV measure 0.49 to 0.60. The ordered alloys, InAs, GaSb, AlSb, AlP, BP, BAs, BeTe, CdSe, the polar faces of CdS, compound contacts on any of these but Si and Ge, hole barriers, interface energies and the effect of changing the face are unchecked.", "properties": {"electron barrier": {"bar": "missed, with an error in a change of 0.42 eV, against a bar of 0.40 and 1.50 for predicting no change, once two partly finished cases are counted", "least_change_taken_as_resolved": "0.45 eV"}}, "failed": {"a barrier's change between two contacts on one III–V crystal": "an error in a change of 0.22 eV, against a bar of 0.40 and 0.17 for predicting no change", "a barrier's change between two nitrides or other such compounds on Si or Ge": "an error in a change of 0.36 eV, against a bar of 0.40 and 0.26 for predicting no change"}}, "notes": ["every interface is clean and at 0 K; the search lets the outer 3 to 4 Å of each crystal mix, which for a reactive metal can take up most or all of the contact, as that may be only 11 Å thick", "the search is short and can miss the lowest arrangement, and the barriers have no image lowering or band bending", "the k-mesh is shifted to leave out the zone's centre, so states at a band's very edge aren't sampled; a negative barrier means that the Fermi level lies in the band, and its size is rough", "VASP supplied the band edges' small steps from the k-mesh to the true extrema, and the spin–orbit shift", "the two mixed elements' chemical potentials differ as the energies of formation of CdSe and CdTe do, or as nearly as the contact allows", "Cd₂SeTe is an ordered crystal, which stands for the alloy with equal parts", "a parent compound's calculated gap is 0.2 to 0.4 eV too narrow, so this crystal's is probably narrower than the real alloy's"], "caution": "Some of these results are doubtful; see the notes after them.", "electron_barrier_eV": 0.02, "hole_barrier_eV": 1.08, "hse06_band_gap_eV": 1.1, "interface_energy_J_per_m2": 0.55, "interface_energy_with_no_reservoir_J_per_m2": 0.66, "values_are": "means over the cells", "cells_without_a_result": 0, "barrier_standard_error_eV": 0.08, "barrier_standard_error_is": "from the 0.14 eV by which such a contact's cells usually scatter", "chemical_potentials_against_the_elements_eV": {"Cd": -0.55, "Se": -0.95, "Te": -0.55, "Au": -0.34, "Ga": -0.17}, "cells": [{"contact_face": "(110)", "contact_strains_percent": [4.3, 3.7], "area_angstrom2": 56.9, "formula": "Au14Cd22Ga28Se12Te10", "electron_barrier_eV": -0.04, "hole_barrier_eV": 1.13, "interface_energy_J_per_m2": 0.44, "k_mesh": [4, 4, 1], "largest_force_eV_per_angstrom": 0.041, "relaxation_settled": true, "thickest_mixed_layer_angstrom": 0.0, "contact_atoms": 42, "contact_atoms_over_3.6_angstrom_from_the_semiconductors": 30, "structure_from_the_learned_potential": {"lattice_angstrom": [[4.501, 6.324, 0.0], [-4.501, 6.324, 0.0], [-4.457, -0.003, 38.947]], "species": ["Ga", "Ga", "Ga", "Ga", "Au", "Au", "Au", "Au", "Ga", "Ga", "Ga", "Ga", "Cd", "Cd", "Se", "Se", "Te", "Te", "Cd", "Cd", "Se", "Cd", "Se", "Cd", "Cd", "Te", "Cd", "Te", "Se", "Cd", "Se", "Cd", "Cd", "Te", "Cd", "Te", "Se", "Cd", "Se", "Cd", "Cd", "Te", "Cd", "Te", "Se", "Cd", "Se", "Cd", "Cd", "Cd", "Te", "Te", "Se", "Se", "Cd", "Cd", "Ga", "Ga", "Ga", "Ga", "Au", "Au", "Au", "Au", "Ga", "Ga", "Ga", "Ga", "Ga", "Ga", "Au", "Au", "Ga", "Ga", "Ga", "Ga", "Au", "Au", "Ga", "Ga", "Ga", "Ga", "Au", "Au", "Ga", "Ga"], "cartesian_positions_angstrom": [[-2.249, 9.316, -15.526], [2.252, 9.316, -15.526], [2.252, 5.852, -15.383], [-2.248, 5.852, -15.383], [0.002, 4.407, -15.376], [0.003, 10.732, -15.376], [-2.246, 7.609, -13.513], [2.254, 7.609, -13.513], [0.001, 2.608, -13.496], [0.001, 8.933, -13.496], [0.006, 12.444, -13.358], [0.006, 6.12, -13.358], [-2.246, 9.451, -11.405], [2.257, 9.451, -11.405], [0.005, 11.071, -11.227], [0.005, 4.748, -11.226], [-2.242, 7.928, -9.034], [2.259, 7.928, -9.034], [0.01, 12.567, -8.949], [0.01, 6.245, -8.948], [0.001, 11.06, -6.75], [2.251, 3.265, -6.742], [0.001, 4.736, -6.75], [-2.25, 3.265, -6.742], [0.0, 12.537, -4.5], [-2.25, 7.905, -4.5], [0.0, 6.213, -4.5], [2.25, 7.905, -4.5], [0.0, 11.068, -2.25], [2.25, 3.273, -2.25], [0.0, 4.744, -2.25], [-2.25, 3.273, -2.25], [0.0, 12.537, 0.0], [-2.25, 7.905, 0.0], [0.0, 6.213, 0.0], [2.25, 7.905, 0.0], [0.0, 11.068, 2.25], [2.25, 3.273, 2.25], [0.0, 4.744, 2.25], [-2.25, 3.273, 2.25], [0.0, 12.537, 4.5], [-2.25, 7.905, 4.5], [0.0, 6.213, 4.5], [2.25, 7.905, 4.5], [0.001, 11.058, 6.748], [2.252, 3.263, 6.746], [0.001, 4.734, 6.748], [-2.249, 3.263, 6.746], [0.009, 6.241, 8.945], [0.009, 12.565, 8.945], [2.258, 7.924, 9.035], [-2.242, 7.924, 9.035], [0.007, 11.066, 11.221], [0.007, 4.742, 11.221], [2.257, 9.448, 11.405], [-2.244, 9.448, 11.405], [0.019, 6.114, 13.349], [0.019, 12.438, 13.349], [0.016, 8.924, 13.494], [0.016, 2.6, 13.494], [-2.232, 7.606, 13.507], [2.269, 7.606, 13.507], [0.025, 4.404, 15.371], [0.025, 10.729, 15.371], [2.274, 5.85, 15.375], [-2.227, 5.85, 15.375], [-2.226, 9.312, 15.517], [2.274, 9.312, 15.517], [0.03, 6.065, 17.434], [0.03, 12.389, 17.434], [2.282, 7.529, 17.435], [-2.219, 7.529, 17.435], [0.029, 9.033, 17.456], [0.029, 2.709, 17.456], [2.288, 9.229, 19.469], [-2.213, 9.229, 19.469], [0.037, 4.393, 19.471], [0.037, 10.717, 19.471], [-2.215, 5.85, 19.472], [2.286, 5.85, 19.472], [0.043, 6.066, 21.506], [0.043, 12.39, 21.506], [2.294, 7.53, 21.506], [-2.206, 7.53, 21.506], [0.042, 9.033, 21.487], [0.042, 2.708, 21.486]]}, "structure_relaxed_in_r2scan": {"lattice_angstrom": [[4.501, 6.324, 0.0], [-4.501, 6.324, 0.0], [-4.46, 0.033, 38.978]], "species": ["Ga", "Ga", "Ga", "Ga", "Au", "Au", "Au", "Au", "Ga", "Ga", "Ga", "Ga", "Cd", "Cd", "Se", "Se", "Te", "Te", "Cd", "Cd", "Se", "Cd", "Se", "Cd", "Cd", "Te", "Cd", "Te", "Se", "Cd", "Se", "Cd", "Cd", "Te", "Cd", "Te", "Se", "Cd", "Se", "Cd", "Cd", "Te", "Cd", "Te", "Se", "Cd", "Se", "Cd", "Cd", "Cd", "Te", "Te", "Se", "Se", "Cd", "Cd", "Ga", "Ga", "Ga", "Ga", "Au", "Au", "Au", "Au", "Ga", "Ga", "Ga", "Ga", "Ga", "Ga", "Au", "Au", "Ga", "Ga", "Ga", "Ga", "Au", "Au", "Ga", "Ga", "Ga", "Ga", "Au", "Au", "Ga", "Ga"], "cartesian_positions_angstrom": [[-2.248, 9.311, -15.55], [2.252, 9.311, -15.55], [2.253, 5.796, -15.385], [-2.248, 5.796, -15.385], [0.002, 4.351, -15.35], [0.002, 10.675, -15.35], [-2.248, 7.574, -13.476], [2.252, 7.574, -13.476], [0.001, 2.555, -13.482], [0.001, 8.879, -13.482], [0.002, 12.421, -13.385], [0.002, 6.097, -13.385], [-2.247, 9.507, -11.441], [2.255, 9.507, -11.441], [0.004, 11.129, -11.206], [0.004, 4.805, -11.206], [-2.246, 7.954, -9.044], [2.256, 7.954, -9.044], [0.005, 12.584, -8.934], [0.005, 6.261, -8.934], [0.002, 11.069, -6.731], [2.252, 3.27, -6.764], [0.002, 4.745, -6.731], [-2.248, 3.27, -6.764], [0.0, 12.537, -4.5], [-2.25, 7.905, -4.5], [0.0, 6.213, -4.5], [2.25, 7.905, -4.5], [0.0, 11.068, -2.25], [2.25, 3.273, -2.25], [0.0, 4.744, -2.25], [-2.25, 3.273, -2.25], [0.0, 12.537, 0.0], [-2.25, 7.905, 0.0], [0.0, 6.213, 0.0], [2.25, 7.905, 0.0], [0.0, 11.068, 2.25], [2.25, 3.273, 2.25], [0.0, 4.744, 2.25], [-2.25, 3.273, 2.25], [0.0, 12.537, 4.5], [-2.25, 7.905, 4.5], [0.0, 6.213, 4.5], [2.25, 7.905, 4.5], [0.004, 11.067, 6.728], [2.254, 3.27, 6.762], [0.004, 4.743, 6.728], [-2.247, 3.27, 6.762], [0.009, 6.261, 8.927], [0.009, 12.585, 8.927], [2.259, 7.953, 9.038], [-2.241, 7.953, 9.038], [0.01, 11.128, 11.195], [0.01, 4.804, 11.195], [2.262, 9.51, 11.43], [-2.239, 9.51, 11.43], [0.025, 6.104, 13.369], [0.025, 12.428, 13.369], [0.024, 8.884, 13.472], [0.024, 2.56, 13.472], [-2.226, 7.579, 13.462], [2.275, 7.579, 13.462], [0.03, 4.363, 15.335], [0.03, 10.687, 15.335], [2.28, 5.807, 15.373], [-2.22, 5.807, 15.373], [-2.22, 9.325, 15.53], [2.28, 9.325, 15.53], [0.034, 6.036, 17.433], [0.034, 12.36, 17.433], [2.284, 7.513, 17.428], [-2.217, 7.513, 17.428], [0.033, 9.012, 17.475], [0.033, 2.688, 17.475], [2.288, 9.237, 19.477], [-2.212, 9.237, 19.477], [0.038, 4.369, 19.478], [0.038, 10.694, 19.478], [-2.212, 5.812, 19.481], [2.289, 5.812, 19.481], [0.043, 6.044, 21.522], [0.043, 12.368, 21.522], [2.294, 7.523, 21.53], [-2.207, 7.523, 21.53], [0.043, 9.022, 21.487], [0.043, 2.697, 21.487]]}}, {"contact_face": "(110)", "contact_strains_percent": [4.3, 3.7], "area_angstrom2": 85.4, "formula": "Au21Cd38Ga42Se20Te21", "electron_barrier_eV": 0.02, "hole_barrier_eV": 1.08, "interface_energy_J_per_m2": 0.53, "rough_electron_barriers_at_the_semiconductors_upper_and_lower_faces_from_the_field_in_its_middle_eV": [-0.14, 0.18], "k_mesh": [4, 2, 1], "largest_force_eV_per_angstrom": 0.047, "relaxation_settled": true, "thickest_mixed_layer_angstrom": 1.6, "contact_atoms": 63, "contact_atoms_over_3.6_angstrom_from_the_semiconductors": 44, "structure_from_the_learned_potential": {"lattice_angstrom": [[4.501, 6.324, 0.0], [-9.002, 6.324, 0.0], [-4.116, 0.133, 44.21]], "species": ["Au", "Ga", "Ga", "Ga", "Au", "Ga", "Ga", "Au", "Ga", "Ga", "Au", "Ga", "Ga", "Au", "Au", "Ga", "Ga", "Se", "Cd", "Te", "Cd", "Te", "Te", "Cd", "Cd", "Se", "Cd", "Cd", "Se", "Se", "Te", "Te", "Te", "Cd", "Cd", "Cd", "Se", "Cd", "Se", "Cd", "Se", "Cd", "Cd", "Te", "Cd", "Te", "Cd", "Te", "Se", "Cd", "Se", "Cd", "Se", "Cd", "Cd", "Te", "Cd", "Te", "Cd", "Te", "Se", "Cd", "Se", "Cd", "Se", "Cd", "Cd", "Te", "Cd", "Te", "Cd", "Te", "Se", "Cd", "Se", "Cd", "Se", "Cd", "Cd", "Cd", "Cd", "Te", "Te", "Te", "Se", "Cd", "Se", "Se", "Cd", "Cd", "Ga", "Te", "Cd", "Te", "Te", "Cd", "Se", "Ga", "Ga", "Au", "Au", "Ga", "Ga", "Au", "Ga", "Ga", "Ga", "Au", "Ga", "Au", "Ga", "Ga", "Ga", "Ga", "Au", "Au", "Au", "Au", "Ga", "Ga", "Ga", "Ga", "Ga", "Ga", "Au", "Au", "Au", "Ga", "Ga", "Ga", "Ga", "Ga", "Ga", "Au", "Au", "Au", "Ga", "Ga", "Ga", "Ga", "Ga", "Ga"], "cartesian_positions_angstrom": [[-4.386, 11.606, -18.268], [0.72, 1.56, -18.146], [-0.808, 5.865, -18.059], [2.556, 7.012, -18.078], [-2.899, 7.527, -18.088], [-3.502, 5.005, -17.986], [-2.24, 10.064, -18.028], [-1.352, 3.278, -17.826], [-5.103, 8.955, -17.97], [2.886, 4.703, -16.287], [0.904, 6.434, -16.218], [-7.036, 5.943, -16.173], [-1.215, 8.085, -16.144], [-6.939, 8.537, -16.136], [-5.066, 4.322, -16.081], [-3.032, 2.777, -15.907], [0.09, 3.955, -15.703], [-4.169, 10.963, -14.834], [-4.514, 5.892, -13.868], [-2.246, 7.692, -13.674], [-0.007, 5.893, -13.528], [-2.349, 1.645, -13.496], [-6.544, 8.003, -13.457], [0.079, 0.27, -13.043], [-2.246, 9.572, -11.443], [-4.536, 4.764, -11.347], [-2.308, 3.324, -11.2], [2.349, 3.37, -11.2], [0.017, 4.69, -11.175], [-4.425, 11.134, -11.05], [-2.268, 7.91, -9.127], [-2.244, 1.574, -8.997], [-6.716, 7.933, -8.994], [-4.509, 6.189, -9.046], [-0.013, 6.241, -8.969], [-8.957, 6.258, -8.82], [-4.513, 4.741, -6.776], [-2.227, 9.528, -6.803], [-4.478, 11.019, -6.682], [2.246, 3.274, -6.735], [-0.01, 4.742, -6.746], [-2.267, 3.272, -6.744], [-4.501, 6.213, -4.5], [-2.25, 7.905, -4.5], [-4.501, 12.537, -4.5], [-6.751, 7.905, -4.5], [0.0, 6.213, -4.5], [2.25, 7.905, -4.5], [-4.501, 4.744, -2.25], [-2.25, 9.598, -2.25], [-4.501, 11.068, -2.25], [2.25, 3.273, -2.25], [0.0, 4.744, -2.25], [-2.25, 3.273, -2.25], [-4.501, 6.213, 0.0], [-2.25, 7.905, 0.0], [-4.501, 12.537, 0.0], [-6.751, 7.905, 0.0], [0.0, 6.213, 0.0], [2.25, 7.905, 0.0], [-4.501, 4.744, 2.25], [-2.25, 9.598, 2.25], [-4.501, 11.068, 2.25], [2.25, 3.273, 2.25], [0.0, 4.744, 2.25], [-2.25, 3.273, 2.25], [-4.501, 6.213, 4.5], [-2.25, 7.905, 4.5], [-4.501, 12.537, 4.5], [-6.751, 7.905, 4.5], [0.0, 6.213, 4.5], [2.25, 7.905, 4.5], [-4.515, 4.747, 6.77], [-2.259, 9.592, 6.739], [-4.517, 11.046, 6.756], [2.262, 3.205, 6.785], [0.029, 4.716, 6.71], [-2.252, 3.289, 6.716], [0.063, 6.331, 8.8], [-4.565, 6.232, 8.999], [-4.497, 12.481, 9.006], [-2.268, 7.862, 8.981], [-2.172, 1.643, 9.004], [-6.806, 7.92, 9.124], [0.081, 4.924, 11.122], [-2.21, 3.462, 11.172], [-4.469, 10.878, 11.198], [-4.534, 4.741, 11.27], [-2.183, 9.441, 11.291], [2.213, 3.199, 11.47], [0.183, 6.482, 13.064], [-2.099, 1.596, 13.301], [-4.522, 12.1, 13.516], [-2.1, 7.719, 13.603], [-6.729, 7.74, 13.733], [-4.796, 5.576, 13.816], [0.599, 4.729, 14.657], [-2.137, 9.967, 15.492], [-3.925, 3.878, 15.911], [-4.515, 10.885, 16.009], [-1.921, 2.156, 16.091], [0.443, 0.837, 16.101], [-5.085, 8.348, 16.096], [-3.234, 6.469, 16.105], [2.183, 5.881, 16.24], [-1.243, 4.767, 16.314], [-6.217, 10.231, 18.049], [-1.014, 9.698, 17.964], [-1.647, 7.143, 18.037], [-6.899, 7.684, 18.03], [-0.178, 2.838, 18.054], [-4.851, 5.98, 18.07], [1.066, 7.999, 18.126], [-3.089, 11.379, 18.131], [0.478, 5.397, 18.26], [-3.247, 6.545, 20.078], [-4.689, 10.79, 20.133], [-1.763, 2.28, 20.08], [2.152, 6.019, 20.165], [-3.929, 3.915, 20.073], [-5.355, 8.189, 20.111], [-1.189, 4.889, 20.179], [-2.549, 9.154, 20.074], [0.471, 0.751, 20.08], [-6.963, 7.627, 22.136], [0.486, 5.447, 22.17], [-0.985, 9.697, 22.128], [-1.664, 7.102, 22.132], [-3.092, 11.343, 22.153], [-0.143, 2.852, 22.107], [-4.828, 5.982, 22.131], [2.694, 3.89, 22.147], [1.112, 8.056, 22.098], [-1.782, 2.294, 24.097], [-3.251, 6.564, 24.188], [-4.664, 10.756, 24.199], [-5.336, 8.197, 24.124], [2.214, 6.028, 24.086], [-3.971, 3.921, 24.204], [0.407, 0.744, 24.133], [-1.229, 4.846, 24.091], [-2.503, 9.182, 24.221]]}, "structure_relaxed_in_r2scan": {"lattice_angstrom": [[4.501, 6.324, 0.0], [-9.002, 6.324, 0.0], [-4.102, 0.159, 44.308]], "species": ["Au", "Ga", "Ga", "Ga", "Au", "Ga", "Ga", "Au", "Ga", "Ga", "Au", "Ga", "Ga", "Au", "Au", "Ga", "Ga", "Se", "Cd", "Te", "Cd", "Te", "Te", "Cd", "Cd", "Se", "Cd", "Cd", "Se", "Se", "Te", "Te", "Te", "Cd", "Cd", "Cd", "Se", "Cd", "Se", "Cd", "Se", "Cd", "Cd", "Te", "Cd", "Te", "Cd", "Te", "Se", "Cd", "Se", "Cd", "Se", "Cd", "Cd", "Te", "Cd", "Te", "Cd", "Te", "Se", "Cd", "Se", "Cd", "Se", "Cd", "Cd", "Te", "Cd", "Te", "Cd", "Te", "Se", "Cd", "Se", "Cd", "Se", "Cd", "Cd", "Cd", "Cd", "Te", "Te", "Te", "Se", "Cd", "Se", "Se", "Cd", "Cd", "Ga", "Te", "Cd", "Te", "Te", "Cd", "Se", "Ga", "Ga", "Au", "Au", "Ga", "Ga", "Au", "Ga", "Ga", "Ga", "Au", "Ga", "Au", "Ga", "Ga", "Ga", "Ga", "Au", "Au", "Au", "Au", "Ga", "Ga", "Ga", "Ga", "Ga", "Ga", "Au", "Au", "Au", "Ga", "Ga", "Ga", "Ga", "Ga", "Ga", "Au", "Au", "Au", "Ga", "Ga", "Ga", "Ga", "Ga", "Ga"], "cartesian_positions_angstrom": [[-4.423, 11.611, -18.344], [0.728, 1.554, -18.137], [-0.848, 5.886, -18.085], [2.53, 6.988, -18.09], [-2.918, 7.555, -18.089], [-3.481, 4.971, -18.022], [-2.226, 10.094, -18.035], [-1.357, 3.254, -17.826], [-5.115, 8.975, -17.983], [2.875, 4.667, -16.312], [0.875, 6.372, -16.22], [-7.074, 5.921, -16.205], [-1.193, 8.096, -16.154], [-6.928, 8.496, -16.114], [-5.048, 4.346, -16.066], [-3.043, 2.734, -15.886], [0.085, 3.892, -15.697], [-4.197, 10.987, -14.826], [-4.515, 5.889, -13.859], [-2.24, 7.684, -13.67], [0.031, 5.942, -13.517], [-2.316, 1.664, -13.445], [-6.512, 8.006, -13.405], [0.103, 0.271, -13.026], [-2.234, 9.561, -11.454], [-4.546, 4.774, -11.318], [-2.311, 3.36, -11.191], [2.356, 3.404, -11.194], [0.023, 4.705, -11.166], [-4.404, 11.133, -11.029], [-2.266, 7.908, -9.114], [-2.235, 1.587, -8.989], [-6.718, 7.944, -8.989], [-4.514, 6.192, -9.038], [-0.005, 6.25, -8.972], [-8.953, 6.259, -8.816], [-4.512, 4.747, -6.76], [-2.226, 9.54, -6.812], [-4.476, 11.024, -6.672], [2.244, 3.287, -6.744], [-0.007, 4.751, -6.738], [-2.264, 3.285, -6.752], [-4.501, 6.213, -4.5], [-2.25, 7.905, -4.5], [-4.501, 12.537, -4.5], [-6.751, 7.905, -4.5], [0.0, 6.213, -4.5], [2.25, 7.905, -4.5], [-4.501, 4.744, -2.25], [-2.25, 9.598, -2.25], [-4.501, 11.068, -2.25], [2.25, 3.273, -2.25], [0.0, 4.744, -2.25], [-2.25, 3.273, -2.25], [-4.501, 6.213, 0.0], [-2.25, 7.905, 0.0], [-4.501, 12.537, 0.0], [-6.751, 7.905, 0.0], [0.0, 6.213, 0.0], [2.25, 7.905, 0.0], [-4.501, 4.744, 2.25], [-2.25, 9.598, 2.25], [-4.501, 11.068, 2.25], [2.25, 3.273, 2.25], [0.0, 4.744, 2.25], [-2.25, 3.273, 2.25], [-4.501, 6.213, 4.5], [-2.25, 7.905, 4.5], [-4.501, 12.537, 4.5], [-6.751, 7.905, 4.5], [0.0, 6.213, 4.5], [2.25, 7.905, 4.5], [-4.517, 4.749, 6.753], [-2.264, 9.604, 6.745], [-4.517, 11.055, 6.744], [2.262, 3.217, 6.791], [0.029, 4.72, 6.7], [-2.254, 3.299, 6.722], [0.067, 6.324, 8.806], [-4.565, 6.225, 8.996], [-4.506, 12.487, 9.004], [-2.268, 7.862, 8.961], [-2.178, 1.653, 8.989], [-6.804, 7.919, 9.1], [0.088, 4.917, 11.103], [-2.218, 3.486, 11.167], [-4.471, 10.882, 11.165], [-4.544, 4.743, 11.235], [-2.188, 9.45, 11.273], [2.222, 3.198, 11.462], [0.18, 6.483, 13.046], [-2.109, 1.586, 13.234], [-4.515, 12.105, 13.5], [-2.111, 7.705, 13.551], [-6.728, 7.743, 13.696], [-4.834, 5.546, 13.811], [0.601, 4.774, 14.669], [-2.126, 9.935, 15.482], [-3.94, 3.829, 15.85], [-4.508, 10.88, 15.992], [-1.885, 2.154, 16.058], [0.437, 0.825, 16.085], [-5.102, 8.346, 16.043], [-3.263, 6.447, 16.063], [2.197, 5.892, 16.265], [-1.269, 4.74, 16.307], [-6.226, 10.211, 18.0], [-0.985, 9.685, 17.978], [-1.649, 7.097, 18.024], [-6.896, 7.657, 18.034], [-0.172, 2.794, 18.025], [-4.844, 5.972, 18.062], [1.08, 8.003, 18.093], [-3.09, 11.373, 18.126], [0.475, 5.363, 18.287], [-3.249, 6.556, 20.092], [-4.711, 10.783, 20.153], [-1.771, 2.296, 20.087], [2.147, 6.029, 20.175], [-3.927, 3.913, 20.083], [-5.35, 8.184, 20.101], [-1.2, 4.917, 20.212], [-2.544, 9.169, 20.076], [0.464, 0.744, 20.086], [-6.967, 7.637, 22.147], [0.495, 5.46, 22.201], [-0.989, 9.702, 22.167], [-1.664, 7.12, 22.155], [-3.094, 11.348, 22.165], [-0.147, 2.842, 22.14], [-4.819, 5.979, 22.145], [2.694, 3.898, 22.189], [1.116, 8.085, 22.116], [-1.776, 2.302, 24.15], [-3.25, 6.573, 24.22], [-4.65, 10.742, 24.241], [-5.346, 8.181, 24.164], [2.218, 6.032, 24.138], [-3.976, 3.91, 24.291], [0.412, 0.754, 24.222], [-1.236, 4.856, 24.128], [-2.485, 9.175, 24.297]]}}, {"contact_face": "(100)", "contact_strains_percent": [4.3, -2.2], "area_angstrom2": 113.9, "formula": "Au24Cd40Ga51Se24Te20", "electron_barrier_eV": 0.08, "hole_barrier_eV": 1.02, "interface_energy_J_per_m2": 0.67, "rough_electron_barriers_at_the_semiconductors_upper_and_lower_faces_from_the_field_in_its_middle_eV": [0.15, 0.01], "k_mesh": [4, 2, 1], "largest_force_eV_per_angstrom": 0.064, "relaxation_settled": true, "thickest_mixed_layer_angstrom": 0.2, "contact_atoms": 75, "contact_atoms_over_3.6_angstrom_from_the_semiconductors": 53, "structure_from_the_learned_potential": {"lattice_angstrom": [[9.002, 0.0, 0.0], [0.0, 12.648, 0.0], [-2.271, 2.056, 36.336]], "species": ["Ga", "Ga", "Ga", "Ga", "Ga", "Ga", "Ga", "Ga", "Ga", "Ga", "Ga", "Ga", "Au", "Au", "Au", "Au", "Au", "Au", "Ga", "Ga", "Ga", "Ga", "Ga", "Ga", "Ga", "Ga", "Ga", "Se", "Se", "Se", "Se", "Te", "Te", "Te", "Te", "Cd", "Cd", "Cd", "Cd", "Se", "Cd", "Se", "Cd", "Se", "Cd", "Se", "Cd", "Cd", "Te", "Cd", "Te", "Cd", "Te", "Cd", "Te", "Se", "Cd", "Se", "Cd", "Se", "Cd", "Se", "Cd", "Cd", "Te", "Cd", "Te", "Cd", "Te", "Cd", "Te", "Se", "Cd", "Se", "Cd", "Se", "Cd", "Se", "Cd", "Cd", "Te", "Cd", "Te", "Cd", "Te", "Cd", "Te", "Se", "Cd", "Se", "Cd", "Se", "Cd", "Se", "Cd", "Cd", "Cd", "Cd", "Cd", "Te", "Te", "Te", "Te", "Se", "Se", "Se", "Se", "Cd", "Cd", "Cd", "Ga", "Cd", "Ga", "Ga", "Ga", "Ga", "Ga", "Au", "Au", "Au", "Au", "Au", "Au", "Ga", "Ga", "Ga", "Ga", "Ga", "Ga", "Ga", "Ga", "Ga", "Ga", "Ga", "Ga", "Au", "Au", "Au", "Au", "Au", "Au", "Ga", "Ga", "Ga", "Ga", "Ga", "Ga", "Ga", "Ga", "Ga", "Ga", "Ga", "Ga", "Au", "Au", "Au", "Au", "Au", "Au"], "cartesian_positions_angstrom": [[6.753, 2.725, -16.562], [6.788, 9.714, -15.037], [4.398, 11.85, -15.05], [2.249, 1.356, -15.158], [6.795, 5.83, -15.058], [2.27, 5.649, -14.989], [2.282, 9.79, -14.958], [0.176, 11.85, -15.059], [9.063, 3.582, -15.089], [4.43, 3.535, -14.882], [4.539, 7.729, -14.604], [0.035, 7.741, -14.624], [6.793, 7.801, -13.331], [6.785, 3.498, -13.845], [2.183, 3.409, -13.593], [2.279, 12.004, -13.437], [6.803, 12.148, -14.111], [2.284, 7.731, -13.373], [4.838, 12.499, -12.471], [6.792, 9.246, -11.296], [8.859, 2.651, -12.425], [-0.199, 0.023, -12.492], [2.306, 5.515, -12.087], [6.754, 5.575, -12.105], [2.717, 1.516, -12.011], [5.523, 2.416, -11.913], [2.281, 9.81, -11.854], [8.883, 4.773, -10.954], [4.637, 4.757, -10.956], [-0.205, 10.773, -10.878], [4.749, 10.701, -10.803], [6.795, 7.921, -8.925], [2.269, 1.463, -9.252], [6.703, 1.7, -9.277], [2.269, 8.057, -9.259], [4.605, 12.539, -8.765], [8.892, -0.061, -8.87], [4.45, 6.337, -8.775], [9.131, 6.318, -8.728], [9.017, 11.066, -6.706], [6.766, 9.64, -6.698], [9.018, 4.645, -6.696], [6.724, 3.2, -6.838], [4.473, 10.997, -6.65], [2.219, 9.483, -6.836], [4.473, 4.682, -6.708], [2.26, 3.16, -6.858], [9.002, 12.537, -4.5], [6.751, 7.905, -4.5], [9.002, 6.213, -4.5], [6.751, 1.58, -4.5], [4.501, 12.537, -4.5], [2.25, 7.905, -4.5], [4.501, 6.213, -4.5], [2.25, 1.58, -4.5], [9.002, 11.068, -2.25], [6.751, 9.598, -2.25], [9.002, 4.744, -2.25], [6.751, 3.273, -2.25], [4.501, 11.068, -2.25], [2.25, 9.598, -2.25], [4.501, 4.744, -2.25], [2.25, 3.273, -2.25], [9.002, 12.537, 0.0], [6.751, 7.905, 0.0], [9.002, 6.213, 0.0], [6.751, 1.58, 0.0], [4.501, 12.537, 0.0], [2.25, 7.905, 0.0], [4.501, 6.213, 0.0], [2.25, 1.58, 0.0], [9.002, 11.068, 2.25], [6.751, 9.598, 2.25], [9.002, 4.744, 2.25], [6.751, 3.273, 2.25], [4.501, 11.068, 2.25], [2.25, 9.598, 2.25], [4.501, 4.744, 2.25], [2.25, 3.273, 2.25], [9.002, 12.537, 4.5], [6.751, 7.905, 4.5], [9.002, 6.213, 4.5], [6.751, 1.58, 4.5], [4.501, 12.537, 4.5], [2.25, 7.905, 4.5], [4.501, 6.213, 4.5], [2.25, 1.58, 4.5], [9.016, 11.085, 6.71], [6.758, 9.648, 6.716], [9.014, 4.612, 6.679], [6.721, 3.179, 6.843], [4.466, 11.031, 6.671], [2.221, 9.537, 6.801], [4.475, 4.656, 6.689], [2.265, 3.122, 6.9], [0.001, 6.338, 8.646], [4.483, 6.376, 8.69], [4.526, -0.105, 8.824], [0.038, -0.028, 8.877], [6.754, 7.968, 8.942], [2.231, 7.968, 9.125], [6.744, 1.612, 9.217], [2.307, 1.585, 9.377], [4.584, 10.729, 10.907], [8.998, 10.878, 10.943], [4.646, 4.862, 10.945], [8.795, 5.183, 11.119], [6.823, 9.275, 11.534], [5.585, 2.323, 11.862], [2.264, 9.524, 11.728], [2.629, 1.559, 12.309], [8.897, 2.775, 12.474], [0.057, 7.373, 12.418], [6.583, 5.428, 12.432], [2.814, 5.402, 12.55], [8.995, 0.045, 12.592], [4.659, 12.489, 12.588], [2.26, 7.577, 13.729], [6.838, 7.607, 13.755], [2.318, 12.0, 13.806], [2.336, 3.427, 14.026], [6.82, 12.06, 13.977], [6.685, 3.525, 14.136], [4.534, 7.684, 14.948], [4.492, 3.472, 15.591], [0.094, 11.83, 15.189], [4.525, 11.88, 15.26], [0.027, 3.472, 15.351], [2.286, 9.756, 15.148], [0.059, 7.615, 15.264], [6.792, 9.741, 15.197], [2.325, 5.569, 15.519], [6.669, 5.68, 15.537], [2.329, 1.369, 15.55], [6.643, 1.45, 15.58], [-0.003, 5.606, 16.872], [0.002, 1.225, 16.791], [0.055, 9.749, 16.702], [4.48, 5.703, 17.045], [4.473, 1.179, 17.076], [4.513, 9.711, 16.66], [2.171, 5.668, 18.374], [2.126, 1.225, 18.345], [2.276, 9.743, 18.158], [6.807, 5.675, 18.34], [6.864, 1.202, 18.319], [6.784, 9.769, 18.11], [0.028, 7.752, 18.398], [0.021, 3.409, 18.241], [0.02, 11.755, 18.372], [4.511, 7.843, 18.475], [4.498, 2.213, 19.513], [4.514, 11.638, 18.491], [6.858, 3.43, 19.721], [6.828, 11.705, 19.862], [6.82, 7.864, 19.873], [2.142, 3.453, 19.794], [2.203, 11.699, 19.881], [2.213, 7.817, 19.935]]}, "structure_relaxed_in_r2scan": {"lattice_angstrom": [[9.002, 0.0, 0.0], [0.0, 12.648, 0.0], [-2.267, 2.048, 36.351]], "species": ["Ga", "Ga", "Ga", "Ga", "Ga", "Ga", "Ga", "Ga", "Ga", "Ga", "Ga", "Ga", "Au", "Au", "Au", "Au", "Au", "Au", "Ga", "Ga", "Ga", "Ga", "Ga", "Ga", "Ga", "Ga", "Ga", "Se", "Se", "Se", "Se", "Te", "Te", "Te", "Te", "Cd", "Cd", "Cd", "Cd", "Se", "Cd", "Se", "Cd", "Se", "Cd", "Se", "Cd", "Cd", "Te", "Cd", "Te", "Cd", "Te", "Cd", "Te", "Se", "Cd", "Se", "Cd", "Se", "Cd", "Se", "Cd", "Cd", "Te", "Cd", "Te", "Cd", "Te", "Cd", "Te", "Se", "Cd", "Se", "Cd", "Se", "Cd", "Se", "Cd", "Cd", "Te", "Cd", "Te", "Cd", "Te", "Cd", "Te", "Se", "Cd", "Se", "Cd", "Se", "Cd", "Se", "Cd", "Cd", "Cd", "Cd", "Cd", "Te", "Te", "Te", "Te", "Se", "Se", "Se", "Se", "Cd", "Cd", "Cd", "Ga", "Cd", "Ga", "Ga", "Ga", "Ga", "Ga", "Au", "Au", "Au", "Au", "Au", "Au", "Ga", "Ga", "Ga", "Ga", "Ga", "Ga", "Ga", "Ga", "Ga", "Ga", "Ga", "Ga", "Au", "Au", "Au", "Au", "Au", "Au", "Ga", "Ga", "Ga", "Ga", "Ga", "Ga", "Ga", "Ga", "Ga", "Ga", "Ga", "Ga", "Au", "Au", "Au", "Au", "Au", "Au"], "cartesian_positions_angstrom": [[6.764, 2.726, -16.566], [6.776, 9.705, -15.055], [4.384, 11.831, -15.032], [2.251, 1.348, -15.227], [6.779, 5.867, -15.086], [2.266, 5.673, -15.027], [2.279, 9.77, -14.993], [0.197, 11.844, -15.056], [9.09, 3.594, -15.08], [4.418, 3.603, -14.881], [4.539, 7.751, -14.655], [0.033, 7.766, -14.648], [6.779, 7.811, -13.317], [6.785, 3.457, -13.882], [2.197, 3.365, -13.611], [2.281, 12.036, -13.461], [6.809, 12.134, -14.106], [2.296, 7.731, -13.349], [4.836, 12.499, -12.478], [6.787, 9.253, -11.283], [8.847, 2.634, -12.447], [-0.183, 0.008, -12.516], [2.332, 5.467, -12.135], [6.781, 5.565, -12.152], [2.688, 1.504, -11.955], [5.482, 2.413, -11.924], [2.274, 9.858, -11.884], [8.886, 4.78, -10.982], [4.683, 4.776, -10.956], [-0.193, 10.77, -10.874], [4.732, 10.704, -10.794], [6.791, 7.924, -8.902], [2.256, 1.456, -9.204], [6.702, 1.684, -9.27], [2.265, 8.034, -9.22], [4.596, 12.535, -8.756], [8.884, -0.08, -8.862], [4.455, 6.338, -8.754], [9.11, 6.314, -8.725], [9.02, 11.059, -6.686], [6.766, 9.654, -6.7], [9.014, 4.647, -6.682], [6.73, 3.2, -6.857], [4.471, 10.995, -6.634], [2.223, 9.494, -6.838], [4.482, 4.679, -6.69], [2.261, 3.181, -6.852], [9.002, 12.537, -4.5], [6.751, 7.905, -4.5], [9.002, 6.213, -4.5], [6.751, 1.58, -4.5], [4.501, 12.537, -4.5], [2.25, 7.905, -4.5], [4.501, 6.213, -4.5], [2.25, 1.58, -4.5], [9.002, 11.068, -2.25], [6.751, 9.598, -2.25], [9.002, 4.744, -2.25], [6.751, 3.273, -2.25], [4.501, 11.068, -2.25], [2.25, 9.598, -2.25], [4.501, 4.744, -2.25], [2.25, 3.273, -2.25], [9.002, 12.537, 0.0], [6.751, 7.905, 0.0], [9.002, 6.213, 0.0], [6.751, 1.58, 0.0], [4.501, 12.537, 0.0], [2.25, 7.905, 0.0], [4.501, 6.213, 0.0], [2.25, 1.58, 0.0], [9.002, 11.068, 2.25], [6.751, 9.598, 2.25], [9.002, 4.744, 2.25], [6.751, 3.273, 2.25], [4.501, 11.068, 2.25], [2.25, 9.598, 2.25], [4.501, 4.744, 2.25], [2.25, 3.273, 2.25], [9.002, 12.537, 4.5], [6.751, 7.905, 4.5], [9.002, 6.213, 4.5], [6.751, 1.58, 4.5], [4.501, 12.537, 4.5], [2.25, 7.905, 4.5], [4.501, 6.213, 4.5], [2.25, 1.58, 4.5], [9.013, 11.076, 6.691], [6.753, 9.654, 6.723], [9.007, 4.62, 6.67], [6.722, 3.184, 6.854], [4.471, 11.036, 6.666], [2.228, 9.561, 6.792], [4.483, 4.658, 6.673], [2.264, 3.15, 6.88], [-0.001, 6.331, 8.658], [4.48, 6.352, 8.7], [4.521, -0.123, 8.847], [0.03, -0.02, 8.846], [6.748, 7.959, 8.93], [2.237, 7.96, 9.077], [6.737, 1.611, 9.215], [2.301, 1.592, 9.302], [4.575, 10.706, 10.912], [9.003, 10.875, 10.886], [4.63, 4.871, 10.973], [8.827, 5.186, 11.14], [6.837, 9.288, 11.517], [5.591, 2.276, 11.914], [2.251, 9.506, 11.704], [2.484, 1.471, 12.258], [8.843, 2.716, 12.482], [0.068, 7.427, 12.378], [6.599, 5.414, 12.421], [2.723, 5.386, 12.518], [9.07, -0.054, 12.61], [4.588, 12.486, 12.588], [2.265, 7.585, 13.746], [6.848, 7.622, 13.748], [2.337, 11.968, 13.885], [2.362, 3.388, 14.013], [6.821, 12.203, 13.938], [6.68, 3.521, 14.143], [4.548, 7.736, 14.933], [4.49, 3.446, 15.676], [0.086, 11.853, 15.191], [4.553, 11.914, 15.272], [0.028, 3.472, 15.394], [2.316, 9.737, 15.193], [0.056, 7.596, 15.244], [6.758, 9.804, 15.153], [2.328, 5.574, 15.52], [6.715, 5.698, 15.548], [2.353, 1.352, 15.577], [6.63, 1.474, 15.663], [0.03, 5.601, 16.89], [0.013, 1.258, 16.824], [0.03, 9.744, 16.658], [4.506, 5.709, 17.045], [4.468, 1.172, 17.169], [4.529, 9.731, 16.696], [2.204, 5.686, 18.368], [2.126, 1.204, 18.352], [2.262, 9.742, 18.138], [6.831, 5.695, 18.334], [6.868, 1.187, 18.342], [6.782, 9.754, 18.117], [0.017, 7.771, 18.385], [0.041, 3.429, 18.271], [0.015, 11.735, 18.358], [4.5, 7.854, 18.498], [4.504, 2.174, 19.611], [4.52, 11.602, 18.548], [6.844, 3.435, 19.712], [6.844, 11.704, 19.868], [6.815, 7.851, 19.896], [2.178, 3.452, 19.815], [2.186, 11.701, 19.871], [2.201, 7.822, 19.923]]}}], "notes_on_the_results": {"notes": ["at electron barriers under 0.14 eV the Fermi level is inside r²SCAN's own conduction band, whose electrons may hold the barrier up", "in 1 of its 3 cells the two crystals have mixed, so the interface isn't abrupt: the barrier there is that of the mixed layer found, and not of the contact's own crystal and face, and the interface energy includes the heat of that reaction, as far as this thin cell and short search let it go", "the search could add or remove atoms at the chemical potentials given, as if from a reservoir, and the interface energy includes what that gained; had the two crystals been their only source, with pure elements left over or the alloy's proportions shifted, the same cells would give 0.66 J/m², or less if those elements reacted in turn"]}, "run_times": ["structure search with the learned potential PET-MAD, 3 runs (86 to 159 atoms): 411 to 980 s each on 16 vCPUs (AMD EPYC).", "r²SCAN relaxation in our DFT code, 2 runs (86 to 142 atoms): 98 to 247 s each on 16 vCPUs (AMD EPYC).", "r²SCAN single point in our DFT code (86 atoms): 459 s on 16 vCPUs (AMD EPYC).", "r²SCAN single point in our DFT code, 2 runs (142 to 159 atoms): 129 to 135 s each on 60 vCPUs (AMD EPYC).", "r²SCAN relaxation in our DFT code (159 atoms): 134 s on 60 vCPUs (AMD EPYC)."]}